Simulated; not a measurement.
{"material": "amorphous SiO₂/largely crystalline HfO₂ with an oxide layer of 75% Ti and 25% In", "family": "dipole layers between amorphous silica and largely crystalline hafnia", "design": {"dopant": "In", "codopant": "Ti", "share": 75}, "added_cations_1e14_per_cm2": {"In": 1.81, "Ti": 5.44}, "method": "Learned potentials made this structure. NEP89 quenched the two films, and PET-MAD relaxed them, and then, with every mass set to 25 u, melted the middle of the stack at 5000 K, held it at 3200 K for 4.5 ps, cooled it to 1400 K in 9 ps and then to 100 K, and relaxed it. r²SCAN at 500 eV (PAW, Γ point, dipole correction) then relaxed it for up to 12 steps, towards 0.12 eV/Å. Atoms tagged 0 stayed where the potentials put them, and those tagged 2 moved as one body. The undoped stacks' and crystalline oxides' values were calculated beforehand in the DFT code, with the same PAW files. A threshold shift is the vacuum step of a blank, which is the same stack with a layer of HfO₂, less this stack's.", "check_against_measurements": "This method missed its check: for six elements, differences between mean shifts were 0.32 V off, where 0.25 was allowed and predicting no change gives 0.44. That supports a large change's direction, and not its size. The other quantities are unchecked. No measured shift was compared for In. Measured with Ti alone, in other stacks: about +0.25 V for 1 nm of its oxide (Maeng et al., Applied Physics Letters 96, 082905, 2010).", "limits": "There is no silicon channel, gate metal or fixed charge, and the layer was put at the interface by hand. The potentials have no explicit long-range electrostatics. PET-MAD's energies favour large dipoles more than r²SCAN's do, so it probably exaggerates differences between layers. The slab's free faces can set its gap. The melt's height is fixed by an assumed volume for each oxide, which the added thickness mostly repeats.", "note": "This is one small glass. Its step scatters from glass to glass by 0.6 to 1.2 V, depending on the layer, so only the mean of many is a prediction. A state's shares are as the DFT code divides it among the atoms, and another division would give other shares.", "zero_of_the_shifts": "The blank only adds HfO₂ to HfO₂, which should shift nothing, yet its vacuum step lies 0.26 ± 0.05 V from that of the stack with no layer, for an unknown cause. So the zero of these shifts is unsure by about that much, and those from the blank were mostly more negative than the measured ones. This layer's mean shift is negative from the blank and positive from the stack with no layer, so the calculation doesn't show which way it moves a threshold.", "threshold_shift_of_all_cells_V": {"mean": -0.133, "standard_error": 0.06, "cells": 127, "mean_from_the_stack_with_no_layer": 0.128}, "r2SCAN": {"vacuum_step_hafnia_less_silica_eV": -1.474, "slab_gap_eV": 2.965, "highest_filled_state_shares": {"Si": 0.0, "O": 0.95, "Hf": 0.05, "Ti": 0.0, "In": 0.0}, "lowest_empty_state_shares": {"Si": 0.0, "O": 0.2, "Hf": 0.03, "Ti": 0.77, "In": 0.01}, "threshold_shift_V": -0.142, "largest_force_left_eV_per_angstrom": 0.098, "dopants": {"In": {"effective_coordination_number": 4.81, "oxygen_bond_angstrom": 2.149, "share_of_its_oxygens_on_Si": 0.22, "share_of_its_oxygens_on_Hf": 0.78}, "Ti": {"effective_coordination_number": 4.22, "oxygen_bond_angstrom": 1.856, "share_of_its_oxygens_on_Si": 0.27, "share_of_its_oxygens_on_Hf": 0.73}}, "Si_O_Si_bridges": 42, "oxygens_on_one_Si": 12, "O_O_bonds": 0}, "structure_from_the_learned_potentials": {"cell_angstrom": [10.5, 10.5, 29.0], "elements": "Si O Si O O O O O O Si O O O O Si Si O Si O Si O O O O Si O Si Si O O Si O O Si Si Si O O O Si O Si O O O Si Si Si Si O O O O O O O O O O O Si Si O O Si O O Si O O O O Hf O O O O O O O O O O O Hf Hf Hf O Hf O O O O O Hf Hf O O Hf O Hf O O O Hf O O O O Hf Hf O O Hf O O O O Hf Hf O O Hf Hf O O Hf O O Hf O O O Hf Hf O O O Hf O Hf O Hf O O O O Ti O O O O O Ti Ti O O In O O Ti Ti O In O O Ti", "tags": "11101010110010101110000110000110000010011010110111100110111000100001110011112122211211121222111221212222121122212221211121121112211112211221222211111111111111111111111", "positions_angstrom": [[5.221, 9.575, 11.377], [10.292, 0.859, 10.188], [2.781, 8.216, 12.765], [9.895, 1.526, 6.231], [6.01, 2.615, 12.411], [2.95, 8.216, 5.509], [3.362, 2.135, 12.523], [3.954, 6.67, 8.934], [4.977, 4.63, 14.397], [9.922, 0.754, 11.762], [7.539, 0.433, 5.462], [5.524, 9.154, 5.434], [1.92, 8.018, 11.426], [8.316, 4.594, 7.874], [8.005, 9.101, 11.475], [4.426, 3.384, 8.757], [1.09, 3.615, 12.81], [6.981, 5.288, 8.606], [1.777, 2.417, 10.54], [0.412, 2.685, 6.774], [1.203, 8.597, 7.42], [1.874, 0.763, 8.398], [1.94, 2.366, 6.357], [6.378, 6.815, 8.249], [7.44, 6.001, 11.576], [10.326, 4.081, 6.209], [7.068, 9.426, 5.904], [8.041, 10.284, 8.504], [0.317, 2.795, 8.403], [5.333, 8.598, 10.076], [1.796, 2.33, 12.166], [9.375, 7.399, 7.454], [2.1, 6.208, 7.003], [9.219, 7.242, 5.837], [4.06, 9.236, 6.163], [2.875, 1.327, 7.208], [0.851, 0.993, 12.556], [3.12, 4.274, 8.428], [8.546, 5.795, 5.512], [4.086, 3.806, 15.501], [6.62, 9.501, 12.217], [1.636, 7.568, 6.23], [8.112, 7.494, 11.491], [5.764, 4.244, 8.403], [7.49, 5.339, 10.123], [4.715, 2.108, 11.592], [8.265, 1.59, 6.339], [5.077, 7.784, 8.688], [0.852, 7.028, 10.686], [4.514, 3.071, 10.322], [7.811, 9.874, 10.034], [0.289, 7.352, 5.304], [3.415, 0.221, 6.164], [0.106, 6.223, 11.855], [4.055, 9.13, 12.397], [9.588, 9.929, 8.168], [4.683, 4.256, 16.951], [4.936, 0.612, 10.984], [8.745, 1.81, 12.095], [7.849, 1.303, 7.918], [10.303, 8.498, 8.218], [2.657, 5.803, 8.478], [1.546, 6.006, 9.633], [7.112, 9.356, 7.536], [8.732, 4.411, 6.33], [4.313, 8.902, 7.714], [8.168, 8.371, 5.302], [0.938, 1.679, 9.382], [9.36, 9.761, 12.147], [10.443, 8.025, 9.763], [4.19, 2.051, 7.854], [7.878, 3.098, 5.838], [1.145, 9.768, 18.42], [4.145, 5.91, 19.979], [0.776, 5.79, 20.099], [8.008, 5.906, 19.972], [0.81, 4.155, 23.696], [10.298, 5.709, 15.131], [4.311, 4.155, 23.697], [0.811, 9.404, 23.697], [9.563, 1.746, 21.687], [4.482, 0.457, 20.04], [4.25, 2.222, 15.346], [7.811, 9.403, 23.696], [7.735, 10.019, 18.184], [5.932, 7.972, 16.415], [7.673, 4.862, 18.174], [4.312, 9.404, 23.697], [2.41, 6.874, 19.535], [6.062, 9.721, 21.877], [6.06, 1.748, 21.688], [9.562, 9.72, 21.876], [6.016, 1.03, 17.983], [1.024, 7.131, 16.9], [10.166, 4.897, 13.288], [2.561, 8.253, 23.268], [4.308, 6.963, 23.634], [9.146, 3.397, 14.268], [9.562, 3.004, 23.27], [2.539, 4.338, 15.477], [4.312, 5.588, 22.167], [7.814, 4.154, 23.698], [7.814, 6.962, 23.637], [4.313, 1.714, 23.644], [9.465, 7.165, 16.385], [2.561, 4.473, 21.878], [3.95, 2.899, 19.491], [7.299, 1.719, 14.694], [9.562, 4.468, 21.874], [6.062, 3.003, 23.27], [9.562, 8.253, 23.268], [7.78, 0.595, 19.992], [0.812, 6.962, 23.641], [4.313, 0.342, 22.171], [2.556, 6.999, 21.683], [5.95, 8.898, 18.524], [0.812, 1.713, 23.643], [2.459, 5.263, 18.206], [6.151, 2.206, 19.633], [9.689, 6.929, 19.598], [2.563, 1.751, 21.689], [9.146, 8.473, 18.159], [9.666, 1.967, 19.572], [2.562, 3.005, 23.272], [0.799, 8.273, 19.695], [9.663, 5.655, 17.914], [9.148, 2.307, 15.98], [6.063, 4.471, 21.879], [6.062, 6.997, 21.685], [1.123, 4.936, 16.687], [7.77, 3.418, 16.871], [0.738, 0.484, 20.024], [9.561, 8.483, 14.93], [7.813, 0.338, 22.17], [0.811, 5.59, 22.167], [1.124, 9.723, 16.383], [6.03, 7.497, 14.5], [7.812, 1.712, 23.639], [0.813, 0.341, 22.17], [8.095, 3.13, 19.507], [7.814, 5.588, 22.168], [9.565, 6.996, 21.685], [6.062, 8.254, 23.267], [2.563, 9.725, 21.88], [0.156, 3.238, 16.802], [5.993, 4.191, 19.079], [5.898, 6.124, 12.05], [4.457, 9.999, 18.457], [9.347, 0.882, 17.844], [4.45, 9.751, 16.45], [9.932, 0.753, 14.914], [7.132, 9.75, 16.303], [0.964, 2.924, 19.487], [0.272, 9.774, 14.707], [2.379, 1.873, 19.697], [3.322, 6.831, 13.408], [8.198, 4.939, 12.576], [5.704, 0.908, 15.802], [2.992, 8.709, 18.569], [1.963, 8.904, 14.015], [7.652, 2.721, 13.23], [5.058, 6.263, 13.646], [7.444, 6.61, 16.898], [2.699, 8.276, 16.012], [2.596, 0.719, 18.267], [4.205, 7.056, 16.54], [4.18, 4.533, 18.66]]}, "structure_after_r2SCAN": {"cell_angstrom": [10.5, 10.5, 29.0], "elements": "Si O Si O O O O O O Si O O O O Si Si O Si O Si O O O O Si O Si Si O O Si O O Si Si Si O O O Si O Si O O O Si Si Si Si O O O O O O O O O O O Si Si O O Si O O Si O O O O Hf O O O O O O O O O O O Hf Hf Hf O Hf O O O O O Hf Hf O O Hf O Hf O O O Hf O O O O Hf Hf O O Hf O O O O Hf Hf O O Hf Hf O O Hf O O Hf O O O Hf Hf O O O Hf O Hf O Hf O O O O Ti O O O O O Ti Ti O O In O O Ti Ti O In O O Ti", "tags": "11101010110010101110000110000110000010011010110111100110111000100001110011112122211211121222111221212222121122212221211121121112211112211221222211111111111111111111111", "positions_angstrom": [[5.242, 9.593, 11.342], [10.31, 0.854, 10.183], [2.826, 8.226, 12.731], [9.895, 1.526, 6.231], [6.031, 2.588, 12.405], [2.95, 8.216, 5.509], [3.386, 2.119, 12.51], [3.954, 6.67, 8.934], [5.103, 4.612, 14.336], [9.945, 0.765, 11.754], [7.539, 0.433, 5.462], [5.524, 9.154, 5.434], [1.971, 8.004, 11.395], [8.316, 4.594, 7.874], [8.014, 9.122, 11.469], [4.426, 3.384, 8.757], [1.125, 3.622, 12.803], [6.981, 5.288, 8.6], [1.791, 2.429, 10.528], [0.412, 2.685, 6.774], [1.203, 8.597, 7.42], [1.874, 0.763, 8.398], [1.94, 2.366, 6.357], [6.375, 6.812, 8.237], [7.462, 6.024, 11.555], [10.326, 4.081, 6.209], [7.068, 9.426, 5.904], [8.041, 10.284, 8.504], [0.317, 2.795, 8.403], [5.348, 8.6, 10.062], [1.822, 2.333, 12.15], [9.375, 7.399, 7.454], [2.1, 6.208, 7.003], [9.219, 7.242, 5.837], [4.06, 9.236, 6.163], [2.875, 1.327, 7.208], [0.879, 1.0, 12.538], [3.12, 4.274, 8.428], [8.546, 5.795, 5.512], [4.21, 3.818, 15.457], [6.627, 9.526, 12.205], [1.636, 7.568, 6.23], [8.127, 7.517, 11.48], [5.764, 4.244, 8.403], [7.516, 5.353, 10.108], [4.736, 2.106, 11.574], [8.265, 1.59, 6.339], [5.078, 7.78, 8.68], [0.871, 7.039, 10.671], [4.523, 3.09, 10.326], [7.808, 9.889, 10.033], [0.289, 7.352, 5.304], [3.415, 0.221, 6.164], [0.128, 6.247, 11.848], [4.078, 9.165, 12.368], [9.588, 9.929, 8.168], [4.831, 4.294, 16.893], [4.957, 0.625, 10.932], [8.794, 1.844, 12.086], [7.849, 1.303, 7.918], [10.303, 8.498, 8.218], [2.657, 5.803, 8.478], [1.544, 6.002, 9.628], [7.112, 9.356, 7.536], [8.732, 4.411, 6.33], [4.313, 8.902, 7.714], [8.168, 8.371, 5.302], [0.945, 1.683, 9.379], [9.364, 9.782, 12.139], [10.458, 8.04, 9.764], [4.19, 2.051, 7.854], [7.878, 3.098, 5.838], [1.278, 9.695, 18.4], [4.256, 5.844, 19.937], [0.895, 5.733, 20.049], [8.133, 5.863, 19.934], [0.932, 4.097, 23.652], [10.406, 5.727, 15.09], [4.434, 4.098, 23.652], [0.934, 9.347, 23.653], [9.686, 1.688, 21.643], [4.64, 0.392, 20.0], [4.343, 2.225, 15.34], [7.934, 9.346, 23.652], [7.853, 9.987, 18.116], [6.036, 7.948, 16.338], [7.766, 4.85, 18.136], [4.435, 9.346, 23.652], [2.528, 6.817, 19.49], [6.185, 9.663, 21.833], [6.182, 1.69, 21.643], [9.685, 9.663, 21.832], [6.13, 1.0, 17.941], [1.128, 7.144, 16.894], [10.195, 4.907, 13.256], [2.683, 8.196, 23.223], [4.431, 6.906, 23.59], [9.169, 3.426, 14.252], [9.685, 2.946, 23.225], [2.665, 4.349, 15.434], [4.434, 5.531, 22.122], [7.936, 4.097, 23.653], [7.936, 6.904, 23.593], [4.436, 1.656, 23.6], [9.561, 7.156, 16.352], [2.684, 4.415, 21.834], [4.046, 2.839, 19.415], [7.369, 1.717, 14.675], [9.685, 4.41, 21.83], [6.184, 2.946, 23.226], [9.685, 8.195, 23.224], [7.908, 0.538, 19.942], [0.934, 6.904, 23.597], [4.436, 0.284, 22.127], [2.678, 6.942, 21.639], [6.072, 8.849, 18.461], [0.935, 1.656, 23.598], [2.586, 5.236, 18.142], [6.269, 2.156, 19.593], [9.816, 6.884, 19.56], [2.686, 1.694, 21.644], [9.277, 8.464, 18.134], [9.748, 1.911, 19.529], [2.684, 2.948, 23.227], [0.933, 8.215, 19.681], [9.769, 5.637, 17.863], [9.237, 2.321, 15.951], [6.186, 4.414, 21.834], [6.185, 6.939, 21.641], [1.238, 4.937, 16.625], [7.853, 3.4, 16.85], [0.829, 0.428, 19.973], [9.67, 8.5, 14.933], [7.936, 0.281, 22.125], [0.934, 5.533, 22.123], [1.237, 9.758, 16.364], [6.194, 7.465, 14.435], [7.934, 1.654, 23.595], [0.936, 0.283, 22.126], [8.205, 3.092, 19.473], [7.936, 5.53, 22.123], [9.688, 6.939, 21.641], [6.184, 8.196, 23.223], [2.685, 9.667, 21.835], [0.271, 3.244, 16.723], [6.1, 4.138, 19.055], [5.907, 6.148, 11.998], [4.58, 9.943, 18.42], [9.391, 0.902, 17.767], [4.55, 9.722, 16.407], [9.985, 0.765, 14.862], [7.233, 9.721, 16.243], [1.054, 2.867, 19.42], [0.36, 9.802, 14.706], [2.469, 1.832, 19.654], [3.388, 6.866, 13.416], [8.224, 4.988, 12.571], [5.788, 0.893, 15.769], [3.126, 8.641, 18.532], [2.005, 8.92, 13.97], [7.679, 2.731, 13.221], [5.129, 6.272, 13.622], [7.539, 6.598, 16.866], [2.778, 8.276, 15.947], [2.721, 0.65, 18.264], [4.304, 7.051, 16.406], [4.302, 4.484, 18.611]]}, "run_times": ["melt and quench of 2 cells with the learned potential PET-MAD, 64 runs (167 atoms): 2,274 to 6,223 s each on 4 vCPUs (AMD EPYC, Intel Xeon).", "r²SCAN relaxation, 128 runs (167 atoms): 106 to 886 s each on 16 vCPUs (AMD EPYC, Intel Xeon).", "HSE06 single point, 4 runs (167 atoms): 436 to 831 s each on 16 vCPUs (AMD EPYC, Intel Xeon)."]}